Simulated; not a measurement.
{"reaction": "[MoO₃(OH)]⁻ + C₇H₆O₃ ⇌ [MoO₂(C₇H₄O₃)(OH)(H₂O)]⁻", "what": "Exchange of hydroxide, oxide or water for C₇H₆O₃, to give Mo(VI) with 1 × salicylate, at a net charge of −1", "ligand": {"name": "salicylate", "as_a_neutral_molecule": "C₇H₆O₃", "SMILES_without_its_movable_protons,_and_with_its_donors_numbered": "[O-:1]c1ccccc1C([O-:2])=[O:3]"}, "about": "An equilibrium in water at 25 °C and infinite dilution, of the sort that decides what wet etches, cleans and polishes dissolve and keep in solution. A complex here has one central atom, and is given in its lowest form found, with whatever number of bound waters that has. Ions and ligands are crossed to fill series, so many of these species would really precipitate, polymerise or react further, or form too slowly to be seen, and none of that is considered.", "series": ["Exchange of hydroxide, oxide or water for C₇H₆O₃, to give M(VI) with 1 × salicylate, at a net charge of −1", "Exchange of hydroxide, oxide or water for L, with a charge of 0, to give Mo(VI) with 1 × L, at a net charge of −1", "Exchange of hydroxide, oxide or water for C₇H₆O₃, to give Mo(VI) with n × salicylate, at a net charge of −1", "Exchange of hydroxide, oxide or water for C₇H₆O₃, to give Mo(VI) with 1 × salicylate, at a net charge of q"], "method": {"solvent": "There are two models of the water, both inside a continuum. The fuller one gives each solute 12 explicit outer waters, beyond any that are bound to its centre. The other has no outer waters. The continuum has no hydrogen bonds, and hydrates small or highly charged ions too weakly, so without outer waters a reaction that neutralises charge is often too favourable by many powers of ten.", "structures": "The learned potential OrbMol-v2, with a cheap continuum and corrections from DFT, searched the number of bound waters, the donors, the protons' places, the shape and the conformation. The lowest forms were then relaxed in B3LYP-D4 by PySCF, in C-PCM water with SMD's radii, with def2-SVP on H to F, def2-TZVP on heavier atoms (less the main groups' f functions), and diffuse functions on N, chalcogens and halogens. They were ranked by their free energy in ωB97M-V, the main method, less 8 kJ/mol for each bound water, which is our estimate of its gain from outer waters. The lowest was given outer waters, as were any close second and any likely form with one or two more bound waters, which may last only among outer ones. The lowest of those was then taken, by that method and the potential's vibrations, or by DFT's own where those were in doubt. It's used in every method. The model with no outer waters uses the form from which that cluster was begun, which needn't be its own lowest. Except under its clusters, a species is described below as it is with no outer waters.", "outer_waters": "The learned potential searched about 250 arrangements of the outer waters on that form, and B3LYP-D4 relaxed the whole of the likeliest cluster in which the solute keeps its protons and ligands. Its vibrations are from one-sided differences of DFT's forces, less the potential's estimate of their anharmonic error. A solute X has the chemical potential of X(H₂O)₁₂, less that of (H₂O)₁₂ at a twelfth of the liquid's concentration. One minimum so stands for the liquid's many arrangements. Bound waters may come off as it relaxes, which leaves more than 12 outer ones, and those further ones are subtracted at water's own chemical potential. The solute's conformation isn't searched again among the waters, so it may keep an inner hydrogen bond that they would really open. A free ligand, or an ion with only water's ligands, usually has the mean of two or three independent searches. Any CCSD(T) value with outer waters is ωB97M-V's, plus what CCSD(T) changes in the reaction without them, in which each proton is for this counted as H₃O⁺ less H₂O. There is none if a species has another form among the waters.", "free_energies": "All methods share the terms for nuclear motion: a rigid rotor with B3LYP-D4's unscaled harmonic vibrations, from differences of its forces, with Grimme's free-rotor entropy for modes under about 100 cm⁻¹. Small imaginary wavenumbers, which waters' nearly free turns often give, count as real. The terms include the spin's multiplicity and the symmetry number, which for a complex and its clusters is that of its donors on the nearest ideal polyhedron, halved if it's chiral and its ligand isn't. A linear complex has the whole molecule's, if that is larger. Other forms, conformers and orbital degeneracy aren't counted. Solutes are at 1 mol/L, and water is the pure liquid.", "stand_ins": "So it searched again, with a closed-shell element standing in for the centre, for the forms and outer waters of [MoO₃(OH)]⁻, and for the forms and outer waters of [MoO₂(C₇H₄O₃)(OH)(H₂O)]⁻. DFT relaxed both results with the real element, and the second was taken if it was clearly lower or a new form.", "energies": "Final energies are single points by PySCF, in the def2-TZVPD basis with density fitting, in SMD's continuum of water at 25 °C, with SMD18's radii for Br and I and at least 2 Å for each metal. Elements past Kr have def2's scalar-relativistic core potentials, and there is no other relativity, no spin–orbit coupling and no counterpoise correction. The second continuum is C-PCM, with 1.2 times the van der Waals radii (1.32 Å for H, and at least 2.4 Å for metals) and no surface tensions. The values in a vacuum are on the same structures. There most ions with two or more negative charges don't bind their last electrons, which only the basis holds in. CCSD(T) is a composite estimate of its basis limit in a vacuum, with ωB97M-V's solvation energy added: Hartree–Fock in quadruple zeta, MP2's correlation extrapolated from triple and quadruple zeta (both by PySCF), and Psi4's DLPNO-CCSD(T) less its local MP2 in triple zeta, with its normal cut-offs, but for a tight one on pairs and looser ones on triples. The bases are jun-cc-pV(n+d)Z for H, B to F and Al to Cl, cc-pwCVnZ for the d block, and aug-cc-pwCVnZ less its highest diffuse shell for the heavier p block, with core potentials from Cu on. The d block's outer cores and the heavier p block's d shells are correlated, and other cores are frozen. On 14 small reactions of ours, the local approximation was 0.014 eV (0.6% of their mean size) from canonical CCSD(T) on average, and at most 0.04 eV (3%), and bound every complex a little too weakly. The local approximation can err more for a metal's oxo ions than for other species. On seven such reactions it was within 0.04 eV of canonical CCSD(T) for four, and off by 1.0, 2.2 and 2.3 powers of ten for the rest, the last being for HMnO₄'s pKa with no outer waters, which it puts at −2.0 against the canonical −4.3 (about 50% off).", "water": "With outer waters, a water molecule's chemical potential is the step from (H₂O)₁₂ to (H₂O)₁₃, by the means of about 16 searches of each. Without them, it's that of one molecule in the continuum, at 55.34 mol/L.", "properties": "Charges, spins and Wiberg's bond orders are of ωB97M-V's orbitals in SMD, in intrinsic atomic orbitals that are built on the free atoms' Hartree–Fock orbitals. The frontier levels are that calculation's too, where the lowest empty one is often a diffuse state, and the dipole is about the centre of mass.", "tests": "Of 464 species that were searched again with twice the starts, 13 came out over 14 kJ/mol lower with outer waters, which is 2.5 powers of ten in a constant, and 13 as much higher. The largest fall was 25 kJ/mol. Of 925 searches of outer waters on ions that had several, 1 ended over 25 kJ/mol above their middle one, or the lower of two. Such a stray is left out, but wouldn't be noticed in a complex with a ligand, which nearly always has only one. In 189 reactions with no outer waters, ωB97M-V/def2-QZVPPD was 2.9 kJ/mol from the main method on average (4.2% of their free energies' mean size). In 189 reactions with no outer waters, ωB97M-V by Psi4 was 0.9 kJ/mol from the main method on average (1.3% of their free energies' mean size).", "runs": "The runs below include those on rival forms, whose warnings needn't apply to the forms that are used."}, "free_energy's_parts_kJ_per_mol": {"ωB97M-V energy in a vacuum": -66.6, "ωB97M-V SMD solvation": 37.5, "B3LYP-D4 nuclear motion, with spin and symmetry": 42.1, "total with no outer waters": 13.0, "ωB97M-V change to the model with outer waters": -15.4, "total with 12 outer waters": -2.4}, "species": [{"species": "[MoO₃(OH)]⁻", "spin": "singlet", "coordination_number": 4, "shape": "tetrahedral", "bonds_to_the_centre": [{"donor": "O", "B3LYP-D4_lengths_Å": [1.736, 1.738, 1.738], "ωB97M-V_bond_orders": [1.5, 1.48, 1.48]}, {"donor": "OH", "B3LYP-D4_lengths_Å": [1.916], "ωB97M-V_bond_orders": [0.71]}], "ωB97M-V_charges_e": {"Mo": 1.88, "O, on average": -0.81, "OH": -0.45}, "most_positive_proton": {"on": "O", "ωB97M-V_charge_e": 0.415, "B3LYP-D4_bond_length_Å": 0.972}, "ωB97M-V_levels_eV": {"highest filled": -10.364, "lowest empty": 0.836}, "ωB97M-V_dipole_D": 4.85, "ωB97M-V_SMD_solvation_energy_kJ_per_mol": -283.3, "CCSD_T1_diagnostic": 0.0261, "B3LYP-D4_zero_point_energy_kJ_per_mol": 55.8, "symmetry_number": 3, "searched": {"relaxations by the learned potential": 528, "constitutions ranked by DFT": 25, "forms that DFT began to relax": 13}, "its_clusters_with_outer_waters": [{"hydrogen_bonds_given_to_the_outer_waters": 1, "hydrogen_bonds_taken_from_them": 7, "ωB97M-V_charge_on_them_e": -0.24, "B3LYP-D4_bonds_to_the_centre_Å": {"O": [1.742, 1.743, 1.754], "OH": [1.863]}, "ωB97M-V_chemical_potential_less_that_with_no_outer_waters_kJ_per_mol": 3.2}, {"hydrogen_bonds_given_to_the_outer_waters": 1, "hydrogen_bonds_taken_from_them": 6, "ωB97M-V_charge_on_them_e": -0.2, "B3LYP-D4_bonds_to_the_centre_Å": {"O": [1.74, 1.747, 1.747], "OH": [1.873]}, "ωB97M-V_chemical_potential_less_that_with_no_outer_waters_kJ_per_mol": 5.3}, {"hydrogen_bonds_given_to_the_outer_waters": 1, "hydrogen_bonds_taken_from_them": 6, "ωB97M-V_charge_on_them_e": -0.19, "B3LYP-D4_bonds_to_the_centre_Å": {"O": [1.739, 1.747, 1.748], "OH": [1.872]}, "ωB97M-V_chemical_potential_less_that_with_no_outer_waters_kJ_per_mol": 5.3}]}, {"species": "C₇H₆O₃", "spin": "singlet", "the_ligands'_movable_protons_are_on": {"phenolic O": 1, "carboxyl O": 1}, "most_positive_proton": {"on": "O", "ωB97M-V_charge_e": 0.435, "B3LYP-D4_bond_length_Å": 0.976}, "ωB97M-V_most_negative_donor's_charge_e": -0.59, "ωB97M-V_levels_eV": {"highest filled": -8.823, "lowest empty": 0.393}, "ωB97M-V_dipole_D": 3.48, "ωB97M-V_SMD_solvation_energy_kJ_per_mol": -26.5, "CCSD_T1_diagnostic": 0.0147, "B3LYP-D4_zero_point_energy_kJ_per_mol": 313.2, "symmetry_number": 1, "searched": {"relaxations by the learned potential": 176, "constitutions ranked by DFT": 2, "forms that DFT began to relax": 3}, "its_clusters_with_outer_waters": [{"hydrogen_bonds_given_to_the_outer_waters": 1, "hydrogen_bonds_taken_from_them": 3, "ωB97M-V_charge_on_them_e": -0.01, "ωB97M-V_chemical_potential_less_that_with_no_outer_waters_kJ_per_mol": 15.4}, {"hydrogen_bonds_given_to_the_outer_waters": 1, "hydrogen_bonds_taken_from_them": 3, "ωB97M-V_charge_on_them_e": 0.0, "ωB97M-V_chemical_potential_less_that_with_no_outer_waters_kJ_per_mol": 11.0}, {"hydrogen_bonds_given_to_the_outer_waters": 1, "hydrogen_bonds_taken_from_them": 4, "ωB97M-V_charge_on_them_e": -0.02, "ωB97M-V_chemical_potential_less_that_with_no_outer_waters_kJ_per_mol": 16.0}]}, {"species": "[MoO₂(C₇H₄O₃)(OH)(H₂O)]⁻", "spin": "singlet", "coordination_number": 6, "shape": "distorted octahedral", "opposite_each_other": ["H₂O and O", "O and phenolic O of C₇H₄O₃", "OH and carboxyl O of C₇H₄O₃"], "bonds_to_the_centre": [{"donor": "phenolic O of C₇H₄O₃", "B3LYP-D4_lengths_Å": [2.037], "ωB97M-V_bond_orders": [0.47]}, {"donor": "carboxyl O of C₇H₄O₃", "B3LYP-D4_lengths_Å": [2.037], "ωB97M-V_bond_orders": [0.48]}, {"donor": "O", "B3LYP-D4_lengths_Å": [1.709, 1.719], "ωB97M-V_bond_orders": [1.7, 1.67]}, {"donor": "OH", "B3LYP-D4_lengths_Å": [1.928], "ωB97M-V_bond_orders": [0.74]}, {"donor": "H₂O", "B3LYP-D4_lengths_Å": [2.534], "ωB97M-V_bond_orders": [0.12]}], "ωB97M-V_charges_e": {"Mo": 1.87, "C₇H₄O₃": -1.25, "H₂O": 0.08, "O, on average": -0.64, "OH": -0.43}, "most_positive_proton": {"on": "O", "ωB97M-V_charge_e": 0.424, "B3LYP-D4_bond_length_Å": 0.97}, "ωB97M-V_levels_eV": {"highest filled": -8.392, "lowest empty": 0.032}, "ωB97M-V_dipole_D": 13.12, "ωB97M-V_SMD_solvation_energy_kJ_per_mol": -272.3, "CCSD_T1_diagnostic": 0.021, "B3LYP-D4_zero_point_energy_kJ_per_mol": 369.0, "symmetry_number": 0.5, "searched": {"relaxations by the learned potential": 440, "constitutions ranked by DFT": 63, "forms that DFT began to relax": 18}, "other_forms": [{"form": "[MoO₃(C₇H₅O₃)]⁻", "spin": "singlet", "shape": "tetrahedral", "donors": {"carboxyl O of C₇H₅O₃": 1, "O": 3}, "the_ligands'_movable_protons_are_on": {"phenolic O": 1}}, {"form": "[MoO₂(C₇H₄O₃)(OH)]⁻", "spin": "singlet", "shape": "trigonal bipyramidal", "donors": {"phenolic O of C₇H₄O₃": 1, "carboxyl O of C₇H₄O₃": 1, "OH": 1, "O": 2}}], "B3LYP-D4_harmonic_wavenumbers_cm⁻¹": "30 46 94 109 119 149 153 161 178 212 229 244 269 273 297 303 315 370 388 429 432 452 500 546 583 597 631 678 718 755 783 820 851 889 899 901 950 994 1024 1052 1114 1146 1165 1252 1275 1355 1372 1486 1495 1581 1606 1616 1653 3180 3194 3200 3210 3762 3770 3840", "B3LYP-D4_atoms_Å": "Mo 0.000 0.000 0.000; O 1.508 -0.530 1.262; C 2.682 -0.004 1.584; C 3.295 -0.401 2.792; C 4.533 0.111 3.161; C 5.200 1.034 2.337; C 4.608 1.427 1.143; C 3.352 0.926 0.746; C 2.778 1.367 -0.548; O 1.544 1.034 -0.834; O 3.434 2.041 -1.354; H 2.769 -1.119 3.426; H 4.988 -0.208 4.103; H 6.171 1.438 2.631; H 5.111 2.141 0.489; O 0.241 1.969 1.577; O 0.027 -1.333 -1.070; O -1.125 1.108 -0.680; O -1.148 -0.628 1.417; H -0.745 -1.262 2.032; H -0.616 2.407 1.694; H 0.523 1.729 2.473", "forms_compared_with_outer_waters": {"about": "Each is from its own search, and as DFT left it. Their free energies are by ωB97M-V and the learned potential's vibrations, and are unsure by about 10 kJ/mol. ", "forms": [{"form": "[MoO₂(C₇H₄O₃)(OH)(H₂O)]⁻", "spin": "singlet", "shape": "octahedral", "donors": {"phenolic O of C₇H₄O₃": 1, "carboxyl O of C₇H₄O₃": 1, "H₂O": 1, "O": 2, "OH": 1}, "free_energy_kJ_per_mol": 0}, {"form": "[MoO₃(C₇H₅O₃)(H₂O)]⁻", "spin": "singlet", "shape": "trigonal bipyramidal", "donors": {"carboxyl O of C₇H₅O₃": 1, "O": 3, "H₂O": 1}, "the_ligands'_movable_protons_are_on": {"phenolic O": 1}, "free_energy_kJ_per_mol": 1}]}, "its_clusters_with_outer_waters": [{"hydrogen_bonds_given_to_the_outer_waters": 3, "hydrogen_bonds_taken_from_them": 5, "ωB97M-V_charge_on_them_e": -0.1, "B3LYP-D4_bonds_to_the_centre_Å": {"phenolic O of C₇H₄O₃": [2.043], "carboxyl O of C₇H₄O₃": [2.046], "O": [1.709, 1.723], "OH": [1.926], "H₂O": [2.413]}, "ωB97M-V_chemical_potential_less_that_with_no_outer_waters_kJ_per_mol": 3.3}], "the_first_cluster's_B3LYP-D4_atoms_Å": "Mo 0.000 0.000 0.000; O 1.469 -0.693 1.239; C 2.540 -0.136 1.791; C 3.065 -0.690 2.977; C 4.190 -0.135 3.577; C 4.826 0.983 3.012; C 4.321 1.529 1.838; C 3.180 0.990 1.212; C 2.695 1.595 -0.050; O 1.559 1.204 -0.553; O 3.357 2.470 -0.639; H 2.564 -1.557 3.411; H 4.579 -0.576 4.499; H 5.707 1.418 3.488; H 4.804 2.395 1.382; O 0.017 1.608 1.799; O 0.196 -1.190 -1.210; O -1.097 1.129 -0.701; O -1.241 -0.869 1.190; H -0.922 -1.394 1.971; H -0.825 2.115 1.863; H 0.119 1.187 2.686; O -3.392 0.339 2.319; H -2.593 -0.053 1.887; H -4.102 -0.322 2.144; O 2.003 3.658 -2.694; H 2.671 3.978 -3.318; H 2.516 3.219 -1.968; O 1.030 -3.451 1.571; H 0.513 -3.225 2.371; H 1.305 -2.559 1.271; O 0.276 1.783 -3.784; H 0.181 2.016 -4.719; H 0.902 2.456 -3.424; O -2.550 0.745 4.892; H -2.829 1.642 5.128; H -2.922 0.590 3.986; O -0.979 -4.586 0.043; H -0.245 -4.175 0.567; H -1.130 -5.447 0.459; O -1.969 3.786 -0.542; H -1.617 2.897 -0.757; H -2.225 3.673 0.396; O -2.443 2.905 2.083; H -2.544 3.365 2.930; H -2.972 2.078 2.164; O -0.511 -2.140 3.483; H -1.298 -2.413 3.978; H -0.212 -1.293 3.897; O -2.991 -2.649 0.050; H -2.408 -3.442 0.056; H -2.391 -1.943 0.383; O -5.064 -1.785 1.638; H -4.367 -2.237 1.101; H -5.228 -2.378 2.387; O 0.059 0.393 4.278; H 0.677 0.662 4.973; H -0.853 0.612 4.608"}], "run_times": ["a search by a learned potential (OrbMol-v2, with a cheap continuum), with single points by B3LYP-D4 in C-PCM water in PySCF, 3 runs (3 to 16 atoms): 18 to 310 s each on 8 vCPUs (AMD EPYC).", "relaxation of the likeliest forms by B3LYP-D4 in C-PCM water, in PySCF, 5 runs (3 to 9 atoms): 17 to 194 s each on 4 vCPUs (AMD EPYC).", "a search by a learned potential (OrbMol-v2, with a cheap continuum), with single points and forces by B3LYP-D4 in C-PCM water in PySCF (15 atoms): 166 s on 8 vCPUs (AMD EPYC).", "a search by a learned potential (OrbMol-v2, with a cheap continuum and a closed-shell stand-in for the centre), with single points by B3LYP-D4 in C-PCM water in PySCF (15 atoms): 79 s on 8 vCPUs (AMD EPYC).", "a search by a learned potential (OrbMol-v2, with a cheap continuum and a closed-shell stand-in for the centre), with single points and forces by B3LYP-D4 in C-PCM water in PySCF (15 atoms): 181 s on 8 vCPUs (AMD EPYC).", "vibrations by B3LYP-D4 in C-PCM water, in PySCF, 2 runs (3 to 6 atoms): 5 to 72 s each on 4 vCPUs (AMD EPYC).", "def2-TZVPD single points in PySCF, in four functionals in SMD water, and in ωB97M-V also in C-PCM and a vacuum, 5 runs (3 to 19 atoms): 11 to 1,456 s each on 4 vCPUs (AMD EPYC, Intel Xeon).", "a search for forms with more bound waters by a learned potential (OrbMol-v2, with a cheap continuum), with single points by B3LYP-D4 in C-PCM water in PySCF, 2 runs (12 to 25 atoms): 43 to 123 s each on 8 vCPUs (AMD EPYC).", "a search of outer waters by a learned potential (OrbMol-v2, with a cheap continuum), 8 runs (42 to 58 atoms): 559 to 1,775 s each on 32 vCPUs (AMD EPYC, Intel Xeon).", "relaxation with outer waters by B3LYP-D4 in C-PCM water, in PySCF, 11 runs (42 to 55 atoms): 428 to 4,302 s each on 16 vCPUs (AMD EPYC, Intel Xeon).", "a search of outer waters by a learned potential (OrbMol-v2, with a cheap continuum), with a closed-shell stand-in for the centre, 5 runs (42 to 58 atoms): 408 to 1,804 s each on 32 vCPUs (AMD EPYC, Intel Xeon).", "vibrations with outer waters by B3LYP-D4 in C-PCM water, in PySCF, 12 runs (42 to 58 atoms): 1,557 to 2,728 s each on 32 vCPUs (AMD EPYC, Intel Xeon).", "def2-TZVPD single points in PySCF, in three functionals in SMD water, 6 runs (42 to 52 atoms): 581 to 1,363 s each on 16 vCPUs (AMD EPYC, Intel Xeon).", "relaxation of the likeliest forms by B3LYP-D4 in C-PCM water, in PySCF, 2 runs (16 to 25 atoms): 195 to 644 s each on 8 vCPUs (AMD EPYC, Intel Xeon).", "vibrations by B3LYP-D4 in C-PCM water, in PySCF, 4 runs (16 to 22 atoms): 162 to 895 s each on 16 vCPUs (AMD EPYC, Intel Xeon).", "a search by a learned potential (OrbMol-v2, with a cheap continuum), with single points and forces by B3LYP-D4 in C-PCM water in PySCF (28 atoms): 1,105 s on 16 vCPUs (AMD EPYC).", "a search by a learned potential (OrbMol-v2, with a cheap continuum and a closed-shell stand-in for the centre), with single points and forces by B3LYP-D4 in C-PCM water in PySCF (28 atoms): 1,228 s on 16 vCPUs (AMD EPYC).", "relaxation of the likeliest forms by B3LYP-D4 in C-PCM water, in PySCF (28 atoms): 756 s on 16 vCPUs (AMD EPYC).", "def2-TZVPD single points in PySCF, in four functionals in SMD water, and in ωB97M-V also in C-PCM and a vacuum, 4 runs (22 to 25 atoms): 659 to 944 s each on 8 vCPUs (Intel Xeon).", "relaxation with outer waters by B3LYP-D4 in C-PCM water, in PySCF, 2 runs (58 atoms): 834 to 1,398 s each on 32 vCPUs (AMD EPYC, Intel Xeon).", "def2-TZVPD single points in PySCF, in three functionals in SMD water, 2 runs (55 to 58 atoms): 1,360 to 1,665 s each on 32 vCPUs (Intel Xeon)."]}